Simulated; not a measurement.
{"material": "amorphous Zr₈₅Ti₁₅ oxide", "family": "optical oxide films and glasses", "design": {"base": "Zr", "second": "Ti", "second_percent": 15, "third": null, "third_percent": 0, "fourth": null, "fourth_percent": 0}, "nominal_atomic_percent": {"O": 66.67, "Ti": 5.0, "Zr": 28.33}, "method": "One cell of this glass, which learned potentials quenched from the melt and DFT then relaxed. One cell's values scatter about the glass's. Springs kept the hot anions from pairing. So fast a quench leaves more disorder than a real glass has, and the composition may really crystallise or unmix. VASP then calculated the cells in r²SCAN+rVV10 at one k-point, without spin. A cell counts as relaxed if no force is over 0.15 eV/Å. A learned potential proposes how the ions follow a strain or a field, and directions in which it slides are pinned. That can leave one cell's modulus a fifth too high. The moduli are Voigt's averages, an upper bound. Neighbours are counted within 1.32 times the cation's usual distance to its three nearest anions, and their means are over the cations. The mean bond length averages each kind of bond's median. The formation energy is from the elements' crystals and molecules, whose runs had their own cutoff and k-meshes, with no correction. The electrons' responses are plain r²SCAN's. The spectrum is of independent electrons on a finer mesh, with the empty bands raised by HSE06's shift. Tauc's line is fitted where α is 30,000 to 200,000 per cm, and no gap is given where it ends well below the cells' lowest transitions. The index is at 633 nm, from ε∞ in a finite field, with that spectrum's dispersion.", "check_against_measurements": {"summary": "Against measurements on dense films and bulk glasses of oxides and oxynitrides, this method's mean error, and its root-mean-square error in a change, were: density 1% low and 5% (45 cases); Young's modulus 18% low and 21% (29 cases); index 1% high and 3% (34 cases); dielectric constant κ 3% low and 37% (76 cases); Tauc gap 13% low and 23% (31 cases, and 1 with no value). Over amorphous materials of all sorts, they were 1% high and 2% for 50 bond lengths, and 1% high and 13% for 53 coordination numbers. No formation energy or thermal conductivity was compared.", "properties": {"density": {"bar": "met", "least_change_taken_as_resolved": "12%"}, "Young's modulus": {"bar": "missed, with an error in a change of 21% (23% among films), against a bar of 11% and 64% for predicting no change", "least_change_taken_as_resolved": "26%"}, "refractive index": {"bar": "missed, with an error in a change of 4.1% among films, against a bar of 3.5% and 19% for predicting no change", "least_change_taken_as_resolved": "7%"}, "dielectric constant κ": {"bar": "missed, with an error in a change of 37% (45% among films), against a bar of 15% and 90% for predicting no change", "least_change_taken_as_resolved": "57%"}, "Tauc gap": {"bar": "missed, with an error in a change of 23%, against a bar of 9% and 39% for predicting no change", "least_change_taken_as_resolved": "26%"}, "mean bond length": {"bar": "missed, with an error in a change of 2.7% among films, against a bar of 2% and 22% for predicting no change", "least_change_taken_as_resolved": "4%"}, "mean coordination number": {"bar": "missed, with an error in a change of 13% (15% among films), against a bar of 10% and 69% for predicting no change", "least_change_taken_as_resolved": "17%"}}}, "known_limit": "In the comparison with measurements, five of nine films with much La or Zr had a calculated κ of 1.6 to 1.8 times the measured one, though two of LaLuO₃ had a third too little. So a rise in κ that comes from adding either may not be real.", "atoms_in_the_cell": {"O": 66, "Ti": 5, "Zr": 28}, "density_g_per_cm3": 5.353, "youngs_modulus_gpa": 159.112, "mean_coordination": 6.727, "mean_bond_length_angstrom": 2.112, "formation_energy_ev_per_atom": -3.608, "static_dielectric_constant": 26.666, "refractive_index": 2.238, "tauc_gap_ev": 4.591, "bulk_modulus_gpa": 136.998, "shear_modulus_gpa": 60.896, "electronic_dielectric_constant": 4.818, "hse06_gap_between_levels_at_gamma_ev": 4.679, "failures": [], "structure_from_the_learned_potential": {"cubic_cell_side_angstrom": 10.637, "positions_angstrom": {"O": [[4.218, 6.186, 1.125], [4.899, 1.817, 4.085], [6.192, 6.737, 7.139], [7.191, 3.369, 1.308], [0.115, 1.189, 2.095], [5.675, 0.997, 1.784], [4.427, 3.444, 0.995], [6.861, 0.849, 5.52], [9.006, 4.465, 5.993], [2.705, 0.87, 1.964], [9.375, 4.03, 2.608], [7.972, 6.527, 4.062], [8.546, 8.33, 6.312], [10.333, 2.503, 10.285], [3.397, 6.46, 7.219], [5.482, 9.991, 3.65], [8.384, 0.803, 2.071], [3.841, 0.48, 7.46], [9.515, 6.466, 7.719], [5.403, 7.378, 3.962], [5.372, 8.594, 9.148], [1.969, 9.086, 8.077], [0.864, 5.049, 5.608], [2.873, 6.844, 4.775], [3.141, 3.894, 7.1], [2.297, 3.262, 9.895], [2.189, 0.723, 9.495], [5.542, 3.053, 6.318], [3.163, 8.843, 0.202], [7.37, 6.979, 9.568], [0.361, 7.683, 9.962], [3.273, 9.206, 5.592], [0.225, 4.26, 8.189], [0.52, 7.929, 6.018], [5.781, 8.673, 1.407], [5.733, 9.196, 6.471], [0.744, 10.183, 4.571], [9.125, 4.998, 10.018], [2.84, 0.983, 5.127], [8.908, 8.842, 9.119], [10.583, 6.044, 1.131], [7.754, 1.561, 10.165], [10.342, 10.293, 7.293], [9.105, 2.507, 7.782], [4.634, 0.444, 10.331], [10.598, 6.683, 3.844], [3.045, 8.578, 2.729], [4.949, 5.605, 9.456], [1.196, 3.607, 1.492], [4.795, 3.114, 9.095], [1.356, 1.763, 7.093], [7.216, 4.216, 7.84], [2.205, 5.775, 10.296], [0.766, 2.926, 4.27], [5.509, 4.686, 3.109], [10.303, 10.591, 10.593], [7.747, 10.59, 7.698], [4.8, 5.319, 5.555], [8.097, 9.744, 3.926], [0.557, 8.865, 2.092], [3.145, 4.285, 4.105], [8.6, 8.662, 1.425], [9.338, 1.662, 5.464], [7.151, 3.155, 4.196], [2.021, 6.206, 2.511], [7.221, 6.456, 1.497]], "Ti": [[9.855, 10.064, 1.619], [2.698, 5.289, 5.95], [4.944, 3.563, 4.521], [3.763, 4.572, 10.466], [9.021, 4.724, 8.212]], "Zr": [[3.078, 2.246, 8.257], [9.121, 0.752, 8.942], [7.134, 8.397, 7.954], [1.437, 8.168, 4.035], [1.734, 10.399, 6.491], [7.506, 4.874, 2.816], [9.506, 6.553, 5.541], [8.683, 10.363, 5.817], [4.736, 0.146, 5.487], [4.266, 10.027, 1.758], [1.54, 1.217, 3.628], [3.673, 9.761, 9.119], [4.006, 6.08, 3.154], [1.792, 7.435, 0.887], [4.639, 7.54, 5.931], [1.441, 1.616, 0.443], [9.069, 7.178, 0.07], [10.613, 8.306, 8.03], [5.283, 4.844, 7.553], [0.567, 4.58, 10.3], [0.091, 3.135, 6.294], [6.844, 1.037, 3.408], [8.997, 2.485, 1.192], [0.673, 4.75, 3.109], [5.689, 7.155, 0.017], [7.593, 2.796, 6.222], [7.043, 8.211, 3.031], [5.785, 2.145, 0.135]]}}, "structure_relaxed_by_dft": {"cubic_cell_side_angstrom": 10.61, "positions_angstrom": {"O": [[4.192, 6.172, 1.123], [4.878, 1.832, 4.042], [6.174, 6.699, 7.097], [7.159, 3.327, 1.346], [0.121, 1.212, 2.073], [5.674, 0.982, 1.764], [4.397, 3.403, 0.988], [6.836, 0.846, 5.499], [8.963, 4.457, 5.966], [2.711, 0.843, 1.965], [9.359, 4.014, 2.599], [7.953, 6.495, 4.063], [8.537, 8.304, 6.297], [10.341, 2.487, 10.247], [3.394, 6.464, 7.242], [5.47, 9.973, 3.642], [8.368, 0.786, 2.053], [3.819, 0.469, 7.423], [9.467, 6.44, 7.715], [5.401, 7.364, 3.971], [5.376, 8.541, 9.134], [1.964, 9.066, 8.076], [0.824, 5.073, 5.612], [2.847, 6.834, 4.777], [3.102, 3.889, 7.051], [2.291, 3.262, 9.844], [2.231, 0.722, 9.486], [5.485, 3.041, 6.28], [3.182, 8.816, 0.195], [7.36, 6.931, 9.533], [0.372, 7.618, 9.933], [3.244, 9.185, 5.542], [0.226, 4.272, 8.172], [0.544, 7.956, 6.013], [5.797, 8.641, 1.407], [5.699, 9.188, 6.48], [0.722, 10.187, 4.552], [9.078, 4.944, 10.017], [2.835, 1.009, 5.114], [8.889, 8.801, 9.111], [10.56, 6.002, 1.133], [7.753, 1.578, 10.139], [10.312, 10.274, 7.299], [9.08, 2.533, 7.773], [4.677, 0.423, 10.276], [10.572, 6.693, 3.836], [3.081, 8.504, 2.715], [4.948, 5.571, 9.435], [1.236, 3.604, 1.489], [4.785, 3.091, 9.044], [1.333, 1.745, 7.073], [7.175, 4.196, 7.811], [2.215, 5.755, 10.255], [0.742, 2.932, 4.274], [5.463, 4.673, 3.118], [10.249, 10.544, 10.559], [7.736, 10.56, 7.681], [4.731, 5.315, 5.528], [8.093, 9.725, 3.916], [0.596, 8.862, 2.074], [3.065, 4.287, 4.078], [8.604, 8.618, 1.449], [9.302, 1.665, 5.47], [7.161, 3.13, 4.174], [2.006, 6.212, 2.502], [7.208, 6.417, 1.49]], "Ti": [[9.84, 10.04, 1.616], [2.645, 5.326, 5.977], [4.83, 3.568, 4.494], [3.752, 4.56, 10.447], [8.965, 4.696, 8.216]], "Zr": [[3.059, 2.233, 8.207], [9.12, 0.752, 8.913], [7.122, 8.354, 7.929], [1.435, 8.166, 4.013], [1.718, 10.349, 6.469], [7.479, 4.832, 2.823], [9.48, 6.525, 5.534], [8.666, 10.341, 5.799], [4.726, 0.166, 5.46], [4.279, 9.988, 1.748], [1.537, 1.243, 3.623], [3.689, 9.722, 9.075], [3.983, 6.104, 3.153], [1.815, 7.421, 0.872], [4.623, 7.533, 5.916], [1.488, 1.641, 0.453], [9.044, 7.137, 0.084], [10.586, 8.281, 8.023], [5.241, 4.824, 7.525], [0.571, 4.568, 10.255], [0.078, 3.142, 6.29], [6.827, 1.079, 3.383], [8.996, 2.472, 1.186], [0.674, 4.75, 3.096], [5.69, 7.114, 0.027], [7.552, 2.792, 6.197], [7.044, 8.195, 3.035], [5.785, 2.124, 0.107]]}}, "run_times": ["melt and quench on the learned potential PET-MAD-S 1.6 (with VASP's single points, to correct its pressure), 6 runs (99 atoms): 7,423 to 11,488 s each on 4 vCPUs (AMD EPYC).", "r²SCAN+rVV10 relaxation in VASP, 6 runs (99 atoms): 463 to 1,003 s each on 16 vCPUs (AMD EPYC, Intel Xeon).", "r²SCAN response to a field in VASP, 4 runs (99 atoms): 1,675 to 2,412 s each on 16 vCPUs (AMD EPYC, Intel Xeon).", "r²SCAN+rVV10 force constants in VASP, 4 runs (99 atoms): 513 to 1,324 s each on 16 vCPUs (AMD EPYC, Intel Xeon).", "r²SCAN+rVV10 elastic constants in VASP, 6 runs (99 atoms): 853 to 1,987 s each on 16 vCPUs (AMD EPYC, Intel Xeon).", "HSE06 levels in VASP, 4 runs (99 atoms): 273 to 326 s each on 16 vCPUs (AMD EPYC).", "r²SCAN optical spectrum in VASP, 4 runs (99 atoms): 637 to 1,588 s each on 16 vCPUs (AMD EPYC, Intel Xeon)."]}